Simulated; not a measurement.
{"formula": "SrZrPt2Zn2", "space_group": "P-3m1", "property": "relaxed structure and formation energy", "method": {"name": "r²SCAN", "program": "our DFT code", "known_error": "On alloys and other crystals with few anions or none in our tests, it missed measured formation enthalpies by 0.05 eV per atom and volumes by 1.5% on average. Its competing phases and elements may have used any of our builds. Put on one zero, their energies agreed within 0.13 meV per atom in nine of ten, but about one magnetic run in fifty ended in another state."}, "notes": ["A learned potential took the relaxation's first steps, and DFT finished it. No distortion of lower symmetry was looked for, except any that an order of spins or orbitals brings, so the crystal may be unstable against one.", "The values with spin–orbit coupling rest on a further run, with no atom moved. All the others leave it out. In our tests on six compounds, our DFT code and VASP differed by 0.01 eV per atom on average in the coupling's effect on the formation energy.", "The hull is built from a list of measured and predicted phases of these elements, in the same method. Most of those were relaxed by a learned potential and then loosely by DFT, which in a few left the potential's cell as it was.", "In our tests the cohesive energies of 22 transition metals missed by 0.4 eV per atom on average, and a compound carries its elements' errors in proportion.", "The states at the Fermi level are averaged over about 0.1 eV.", "Our list of phases has no other structure of this formula, so none was compared."], "values": {"formation_energy_eV_per_atom": -0.799, "energy_above_hull_meV_per_atom": 47, "cohesive_energy_eV_per_atom": 4.43, "band_gap_eV": 0.0, "states_at_fermi_level_per_eV_per_atom": 0.64, "unenhanced_sommerfeld_coefficient_mJ_per_K2_per_mol_of_atoms": 1.5, "density_g_per_cm3": 9.35, "volume_Å3_per_atom": 20.72, "magnetic_order": "none", "formation_energy_with_spin_orbit_eV_per_atom": -0.788, "band_gap_with_spin_orbit_eV": 0.0, "states_at_fermi_level_with_spin_orbit_per_eV_per_atom": 0.66, "dimensions_of_bonding": 3, "is_polar": false, "nearest_neighbours_Å": {"Pt–Zn": 2.54, "Zr–Pt": 2.88, "Sr–Zn": 3.38}, "neighbours": {"Sr": "6 Zn at 3.38 Å, 6 Pt at 3.46 Å and 2 Zr at 3.73 Å", "Zr": "6 Pt at 2.88 Å, 6 Zn at 2.94 Å and 2 Sr at 3.73 Å", "Pt": "4 Zn (3 at 2.54 and 1 at 2.86 Å), 3 Zr at 2.88 Å and 3 Sr at 3.46 Å", "Zn": "4 Pt (3 at 2.54 and 1 at 2.86 Å), 3 Zr at 2.94 Å and 3 Sr at 3.38 Å"}, "shortest_distances_of_other_pairs_Å": {"Pt–Pt": 3.74, "Zn–Zn": 3.91}, "lowest_mixture_of_other_formulas": [{"formula": "SrPtZn", "space_group": "P6_3/mmc", "share_of_atoms": 0.5, "formation_energy_eV_per_atom": -0.778, "structure_is_from": "Alexandria"}, {"formula": "ZrPtZn", "space_group": "Cmcm", "share_of_atoms": 0.5, "formation_energy_eV_per_atom": -0.914, "structure_is_from": "Alexandria"}], "energy_above_that_mixture_meV_per_atom": 47}, "structure": {"cell": {"a": 4.387, "c": 7.458}, "sites": [["Sr", "1a", 0, 0, 0], ["Zr", "1b", 0, 0, 0.5], ["Pt", "2d", "1/3", "2/3", 0.3153], ["Zn", "2d", "1/3", "2/3", 0.6994]], "relaxed_in": "r²SCAN", "before_relaxation": {"source": "a calculated one from the Alexandria database", "space_group": "P-3m1", "cell": {"a": 4.453, "c": 7.39}, "sites": [["Sr", "1a", 0, 0, 0], ["Zr", "1b", 0, 0, 0.5], ["Pt", "2d", "1/3", "2/3", 0.3179], ["Zn", "2d", "1/3", "2/3", 0.7015]]}}, "notes_on_the_results": {"notes": ["The formation energy is relative to fcc Sr (ferromagnetic in r²SCAN, unlike the real metal; the moments lower that metal by about 8 meV per Sr atom), ω-Zr (lower in r²SCAN than its usual form), fcc Pt and hcp Zn.", "No lower state came from starting with parallel or opposed spins."]}, "run_times": {"relaxation_and_ground_state": ["The learned potential PET-MAD, first guess at the structure, which DFT may not use (6 atoms): 13 s on 4 vCPUs (Intel Xeon).", "Our DFT code, r²SCAN single point, 9 runs: from 6 s (6 atoms, 384 k-points, light settings) to 25 s (12 atoms, 192 k-points, spin-polarised, light settings) on 4 vCPUs (AMD EPYC), summing to 1.7 min.", "Our DFT code, r²SCAN single point, 2 runs (12 atoms, spin-polarised, light settings): 13 s (160 k-points) and 17 s (256 k-points) on 16 vCPUs (AMD EPYC).", "Our DFT code, r²SCAN relaxation (6 atoms, 375 k-points, 5 steps): 17 s on 4 vCPUs (AMD EPYC).", "Our DFT code, r²SCAN relaxation (6 atoms, 847 k-points, 4 steps): 8 s on 16 vCPUs (AMD EPYC).", "Our DFT code, r²SCAN single point with band energies (6 atoms, 450 k-points, bands at 237 k-points): 24 s on 4 vCPUs (AMD EPYC).", "Our DFT code, r²SCAN single point with density of states (6 atoms, 196 k-points, 1,568-point k-mesh for the density of states): 9 s on 4 vCPUs (AMD EPYC).", "Our DFT code, r²SCAN+SOC single point with density of states (6 atoms, 196 k-points, 1,568-point k-mesh for the density of states): 11 s on 16 vCPUs (AMD EPYC).", "Together these used 24 vCPU-minutes."]}}